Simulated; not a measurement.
{"formula": "SiP2O7", "space_group": "Pa-3", "property": "relaxed structure and ground state", "method": {"name": "PBE+D3", "program": "dft", "in_general": "The crystal is relaxed with density functional theory in a plane-wave PAW code, using PBE+D3, with spin. That is PBE, a GGA functional, with the D3(BJ) correction for dispersion forces. DFT starts from a learned potential's guess (PET-MAD or PET-OMat) where that lies near the starting structure, and from the starting structure too where the guess goes far. A few collinear magnetic orders are tried wherever a moment survives, and the relaxation keeps the starting symmetry unless such an order lowers it. All this is at 0 K, for perfectly ordered crystals, without zero-point energy, spin–orbit coupling or a Hubbard U.", "caveats": ["This is the small average cell, with straight P–O–P links. The real cubic crystal has a cell 27 times as large, in which most are bent."]}, "structure": {"cell": {"a": 7.692}, "sites": [["Si", "4a", 0, 0, 0], ["P", "8c", 0.3799, 0.3799, 0.3799], ["O", "4b", 0.5, 0.5, 0.5], ["O", "24d", 0.0613, 0.693, 0.3942]], "relaxed_in": "PBE+D3", "starting_structure": "a calculated one from the Materials Project", "before_relaxation": {"space_group": "Pa-3", "cell": {"a": 7.734}, "sites": [["Si", "4a", 0, 0, 0], ["P", "8c", 0.381, 0.381, 0.381], ["O", "4b", 0.5, 0.5, 0.5], ["O", "24d", 0.0609, 0.6952, 0.3988]]}}, "values": {"volume_Å3_per_atom": 11.38, "density_g_per_cm3": 2.95, "formation_energy_eV_per_atom": -2.279, "band_gap_eV": 5.64, "least_direct_gap_eV": 5.64, "magnetic_order": "none"}, "notes_on_the_results": {"notes": ["Relaxed SiP₂O₇: space group Pa-3, 40 atoms in the primitive cell, 11.38 Å³ per atom, 2.95 g/cm³", "Neighbours: Si has 6 O at 1.76 Å [SiO₆ octahedron]. P has 4 O (3 at 1.51 and 1 at 1.60 Å). O1 has 2 P at 1.60 Å (180° apart). O2 has 1 P at 1.51 Å and 1 Si at 1.76 Å (P–O–Si 157°).", "Formation energy: −2.279 eV per atom, from Si (space group Fd-3m), black P (space group Cmce; measured enthalpies start from red P or else from white P, which lies higher) and O₂ molecules.", "Magnetism: no moments survive from a start with parallel spins.", "Band gap (PBE+D3): 5.64 eV, direct, at Γ."]}, "run_times": {"this_calculation": ["The learned potential PET-MAD, first guess at the structure, which DFT may not use (40 atoms): 16 s on 4 vCPUs (AMD EPYC).", "PBE+D3 single point, 2 runs (40 atoms): 12 s (3×3×3 k-mesh, spin-polarised) and 12 s (5×5×5 k-mesh) on 4 vCPUs (AMD EPYC).", "PBE+D3 relaxation (40 atoms, 3×3×3 k-mesh, 5 steps): 11 s on 4 vCPUs (AMD EPYC).", "PBE+D3 single point with band energies, 2 runs (40 atoms, 3×3×3 k-mesh): 6 s (bands at 2 k-points) and 14 s (bands at 15 k-points) on 4 vCPUs (AMD EPYC).", "s-dftd3, D3 dispersion energies at several volumes (40 atoms): 1 s on 4 vCPUs (AMD EPYC).", "Together these used 4.8 vCPU-minutes."]}}